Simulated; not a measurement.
{"formula": "Cs2NaAlF6", "space_group": "R-3m", "property": "elastic stiffness", "method": {"name": "r²SCAN, from the stresses under strains of about 1% with the atoms relaxed, at 0 K", "program": "dft", "known_error": "In our tests of r²SCAN on semiconductors and insulators without moments, the bulk modulus was typically 6% from the measured one (167 crystals), and the shear modulus 4%, mostly too high (57)."}, "notes": ["The constants are the independent ones, in Voigt's notation, with x along a and y in the plane of a and b.", "The first three moduli are a polycrystal's, as Hill's means of Reuss's and Voigt's bounds, and they give the sound speeds and the Debye temperature. The hydrostatic bulk modulus is a single crystal's, in the limit of zero pressure. The minimum conductivity is Cahill's estimate of what vibrations alone would carry in the same solid fully disordered, at high temperature, and isn't the crystal's.", "An elastically stable crystal can still have unstable vibrations.", "The remaining notes are on the crystal's structure and ground state.", "The gap of a halide in r²SCAN is typically 25 to 35% too narrow, by our tests."], "caution": "The crystal's structure or ground state is in some doubt; see the notes after the results.", "structure": {"cell": {"a": 6.168, "c": 29.746}, "sites": [["Cs", "6c", 0, 0, 0.128], ["Cs", "6c", 0, 0, 0.2808], ["Na", "6c", 0, 0, 0.402], ["Al", "3a", 0, 0, 0], ["Al", "3b", 0, 0, 0.5], ["F", "18h", 0.1368, 0.8632, 0.4635], ["F", "18h", 0.1411, 0.8589, 0.035]], "relaxed_in": "r²SCAN", "starting_structure": "a measured one from the Crystallography Open Database"}, "values": {"bulk_modulus_GPa": 41.3, "shear_modulus_GPa": 21.2, "young_modulus_GPa": 54.2, "poisson_ratio": 0.28, "elastically_stable": true, "elastic_constants_GPa": {"C11": 70.6, "C12": 28.2, "C13": 24.8, "C33": 75.2, "C44": 19.7, "C14": -2.4}, "density_g_per_cm3": 4.37, "hydrostatic_bulk_modulus_GPa": 41.3, "bulk_modulus_bounds_GPa": [41.3, 41.3], "shear_modulus_bounds_GPa": [21.0, 21.4], "universal_anisotropy_index": 0.1, "bulk_over_shear_modulus": 1.95, "young_moduli_along_x_y_z_GPa": [55.5, 55.5, 62.7], "linear_compressibilities_along_x_y_z_per_TPa": [8.13, 8.13, 7.94], "longitudinal_sound_speed_km_per_s": 3.99, "transverse_sound_speed_km_per_s": 2.2, "mean_sound_speed_km_per_s": 2.45, "debye_temperature_K": 288, "minimum_lattice_thermal_conductivity_W_per_m_K": 0.73}, "ground_state": {"method": "r²SCAN", "program": "dft", "energy_above_hull_meV_per_atom": 0, "magnetic_order": "none"}, "notes_on_the_results": {"notes": ["The remaining notes are on the crystal's structure and ground state.", "Learned potentials relaxed some other structures of this formula and put them higher, and DFT didn't calculate them, so one may still be lower."]}, "run_times": {"this_property": ["r²SCAN relaxation in a fixed cell for the elastic constants, 5 runs (20 atoms, 64 k-points): from 8 s (2 steps) to 24 s (4 steps) on 16 vCPUs (AMD EPYC), summing to 87 s."]}}